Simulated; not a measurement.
{"formula": "LaSiTe3", "space_group": "P2_1/c", "property": "orbital make-up of the electronic states", "method": {"name": "r²SCAN+rVV10, with Löwdin's projections of the states", "program": "our DFT code", "known_error": "In our tests on 61 crystals, our DFT code and VASP agreed within 0.05 eV on a centre and 1 point on a share nine times in ten, but another choice of orbitals often changes a share by 10 to 60% of itself, and typically moves a centre by 0.1 eV, or by 0.3 for an early metal's d and 0.7 for a metal's p."}, "notes": ["Our DFT code projects the states on free atoms' orbitals, made orthogonal by Löwdin's method, and our own script averages over energy, so counts and shares are approximate.", "A shell's centre is the mean energy of the middle 80% of its filled states, over all its element's atoms, and its marks are the means around their 10% and 90% points. Its count includes its share of the bonds, so a formally empty shell has one too.", "Energies are from the valence-band top, and states are counted down to −12 eV, or −17 for La 5d, Si 3p, Te 5s and Te 5p. A shell may have gaps between its marks, so its centre is a mean and needn't be a level. Weight in a distant band can pull a mark far out, and the centre too.", "The shares of the highest filled and the lowest empty state are means over any states that are degenerate with them. Those within 0.3 eV can differ, since a flatter band nearby can outweigh that state.", "The rest of the states lies in shells that aren't named, such as most elements' outer s, or in no orbital, as between the atoms. Most metals' empty p shells aren't projected on, so their neighbours' counts and shares take in part of that weight.", "The d shell of La is wide enough to take in part of the neighbours' states, so its weight in the filled states can be too high.", "The f shell of La is empty in the free atom, so its count is mixed in from other states, and its weight in the filled states depends much on the projection.", "r²SCAN puts the empty f levels of La too low, so their share of the lowest empty states can be too high.", "These states are calculated without spin–orbit coupling, which would split Te 5p.", "The remaining notes are on the crystal's structure and ground state.", "The gap in r²SCAN+rVV10 is typically 20 to 30% too narrow, by our tests.", "With spin–orbit coupling a gap in r²SCAN+rVV10 is usually too narrow, so it needn't be nearer the real one than the gap without."], "structure": {"cell": {"a": 7.375, "b": 8.463, "c": 12.472, "beta": 124.43}, "sites": [["La", "4e", 0.2092, 0.1228, 0.2505], ["Si", "4e", 0.1337, 0.5936, 0.0623], ["Te", "4e", 0.09, 0.1828, 0.9389], ["Te", "4e", 0.2887, 0.6892, 0.9397], ["Te", "4e", 0.4122, 0.0266, 0.777]], "relaxed_in": "r²SCAN+rVV10", "starting_structure": "a calculated one from the Alexandria database"}, "values": {"filled_shells": {"La 5d": {"electrons_per_atom": 1.8, "centre_eV": null, "lower_mark_eV": null, "upper_mark_eV": -0.7}, "La 4f": {"electrons_per_atom": 0.2, "centre_eV": -1.2, "lower_mark_eV": -3.8, "upper_mark_eV": -0.3}, "Si 3p": {"electrons_per_atom": 2.6, "centre_eV": null, "lower_mark_eV": null, "upper_mark_eV": -1.4}, "Te 5s": {"electrons_per_atom": 1.7, "centre_eV": -10.54, "lower_mark_eV": -11.8, "upper_mark_eV": -6.4}, "Te 5p": {"electrons_per_atom": 4.4, "centre_eV": -2.02, "lower_mark_eV": -4.3, "upper_mark_eV": -0.5}}, "shares_within_0.3_eV_of_the_valence_band_top_percent": {"Te 5p": 81, "La 5d": 5, "Si 3p": 5, "La 4f": 3, "Te 5s": 1, "the rest": 4}, "shares_within_0.3_eV_of_the_conduction_band_bottom_percent": {"La 5d": 39, "La 4f": 18, "Te 5p": 15, "Si 3p": 9, "Te 5s": 1, "the rest": 18}, "shares_of_the_highest_filled_state_percent": {"Te 5p": 85, "Si 3p": 7, "La 5d": 2, "Te 5s": 2, "La 4f": 1, "the rest": 4}, "shares_of_the_lowest_empty_state_percent": {"La 5d": 33, "Te 5p": 24, "La 4f": 10, "Si 3p": 4, "Te 5s": 4, "the rest": 25}}, "ground_state": {"method": "r²SCAN+rVV10", "program": "our DFT code", "energy_above_hull_meV_per_atom": 1, "magnetic_order": "none"}, "notes_on_the_results": {"notes": ["Part of La 5d lies far down, among the s bands, which pull its lower mark down to −8.8 eV, and can pull its centre too, which comes out at −2.44 eV, so neither is given as a value.", "Part of Si 3p lies far down, among the s bands, which pull its lower mark down to −10.7 eV, and can pull its centre too, which comes out at −4.55 eV, so neither is given as a value."]}, "run_times": {"this_property": ["Our DFT code, r²SCAN+rVV10 single point with density of states (20 atoms, 36 k-points, 336-point k-mesh for the density of states): 92 s on 16 vCPUs (AMD EPYC)."]}}